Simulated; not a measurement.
{"formula": "SrY2Sn9", "space_group": "P4/mmm", "property": "electric field gradients and quadrupole couplings", "method": {"name": "r²SCAN", "program": "dft", "known_error": "In our tests on 74 crystals, 83 quadrupole couplings of various elements lay typically 10% from the measured ones, and within 25% four times in five, though small ones can be far off."}, "notes": ["The gradients are for atoms at rest. Vzz is the tensor's principal value of largest size. A coupling is the size of eQVzz/h, for the isotope's tabulated quadrupole moment Q (Stone, IAEA, INDC(NDS)-0833, 2021). A site's number counts its element's sites in the structure's order.", "Spin–orbit coupling is left out, which can move the gradients at and beside Sn. In our tests it moved some heavy elements' by next to nothing, and Bi's in Bi₂Se₃ by over half.", "The remaining notes are on the crystal's structure and ground state.", "r²SCAN puts grey tin, the reference for Sn, about 0.1 eV per atom too far below white tin, the metal (against the real difference in Mehl et al., arXiv:2010.07168). So a metal's formation energy can be about 0.1 eV too high for each Sn atom, as our fit to measured intermetallics also finds, with a wide scatter. That changes its energy above the hull only where elemental Sn is a competing phase."], "caution": "Some of these results are doubtful; see the notes after them.", "values": {"sites": {"Sr": {"Vzz_1e21_V_per_m2": 1.37, "asymmetry": 0.0, "Vzz_axis": "along c", "isotope": "87Sr", "quadrupole_coupling_size_MHz": 10.1, "highest_NQR_line_MHz": 1.68}, "Y": {"Vzz_1e21_V_per_m2": -1.14, "asymmetry": 0.0}, "Sn1": {"Vzz_1e21_V_per_m2": 16.1, "asymmetry": 0.0}, "Sn2": {"Vzz_1e21_V_per_m2": 17.2, "asymmetry": 0.08}, "Sn3": {"Vzz_1e21_V_per_m2": 13.3, "asymmetry": 0.0}, "Sn4": {"Vzz_1e21_V_per_m2": 15.6, "asymmetry": 0.02}}}, "structure": {"cell": {"a": 4.77, "c": 14.078}, "sites": [["Sr", "1a", 0, 0, 0], ["Y", "2g", 0, 0, 0.3377], ["Sn", "1c", 0.5, 0.5, 0], ["Sn", "2e", 0, 0.5, 0.5], ["Sn", "2h", 0.5, 0.5, 0.3362], ["Sn", "4i", 0, 0.5, 0.1737]], "relaxed_in": "r²SCAN", "starting_structure": "a guess, made by putting other elements into a known structure and scaling its cell"}, "ground_state": {"method": "r²SCAN", "program": "dft", "energy_above_hull_meV_per_atom": 76, "magnetic_order": "none"}, "notes_on_the_results": {"notes": ["At Y, Sn1, Sn2, Sn3 and Sn4, a coarser mesh of k-points may change the gradient by up to a quarter, or by 0.04 × 10²¹ V/m² where it is small."]}, "run_times": {"this_property": ["r²SCAN single point with electric field gradients (12 atoms, 588 k-points): 11 s on 16 vCPUs (AMD EPYC).", "r²SCAN single point with electric field gradients (12 atoms, 288 k-points): 31 s on 4 vCPUs (AMD EPYC).", "Together these used 5.0 vCPU-minutes."]}}